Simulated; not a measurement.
{"formula": "CaInBr3", "space_group": "Cmcm", "property": "orbital make-up of the electronic states", "method": {"name": "r²SCAN+rVV10, with Löwdin's projections of the states", "program": "our DFT code", "known_error": "In our tests on 61 crystals, our DFT code and VASP agreed within 0.05 eV on a centre and 1 point on a share nine times in ten, but another choice of orbitals often changes a share by 10 to 60% of itself, and typically moves a centre by 0.1 eV, or by 0.3 for an early metal's d and 0.7 for a metal's p."}, "notes": ["Our DFT code projects the states on free atoms' orbitals, made orthogonal by Löwdin's method, and our own script averages over energy, so counts and shares are approximate.", "A shell's centre is the mean energy of the middle 80% of its filled states, over all its element's atoms, and its marks are the means around their 10% and 90% points. Its count includes its share of the bonds, so a formally empty shell has one too.", "Energies are from the valence-band top, and states are counted down to −17 eV. A shell may have gaps between its marks, so its centre is a mean and needn't be a level. Weight in a distant band can pull a mark far out, and the centre too.", "The shares of the highest filled and the lowest empty state are means over any states that are degenerate with them. Those within 0.3 eV can differ, since a flatter band nearby can outweigh that state.", "The rest of the states lies in shells that aren't named, such as most elements' outer s, or in no orbital, as between the atoms. Most metals' empty p shells aren't projected on, so their neighbours' counts and shares take in part of that weight.", "The empty d shell of Ca is projected on for the shares, and not for the counts.", "The d shell of Ca is wide enough to take in part of the neighbours' states, so its weight in the filled states can be too high.", "These states are calculated without spin–orbit coupling, which would split Br 4p and In 5p.", "The remaining notes are on the crystal's structure and ground state.", "The gap of a halide in r²SCAN+rVV10 is typically 25 to 35% too narrow, by our tests."], "values": {"filled_shells": {"In 5s": {"electrons_per_atom": 1.9, "centre_eV": -2.18, "lower_mark_eV": -4.3, "upper_mark_eV": -0.3}, "In 5p": {"electrons_per_atom": 0.8, "centre_eV": null, "lower_mark_eV": null, "upper_mark_eV": -1.8}, "Br 4p": {"electrons_per_atom": 5.6, "centre_eV": -2.27, "lower_mark_eV": -3.5, "upper_mark_eV": -1.3}}, "shares_within_0.3_eV_of_the_valence_band_top_percent": {"Br 4p": 49, "In 5s": 46, "Ca 3d": 3, "In 5p": 1, "the rest": 2}, "shares_within_0.3_eV_of_the_conduction_band_bottom_percent": {"In 5p": 69, "Ca 3d": 9, "Br 4p": 9, "the rest": 12}, "shares_of_the_highest_filled_state_percent": {"Br 4p": 53, "In 5s": 43, "In 5p": 2, "the rest": 2}, "shares_of_the_lowest_empty_state_percent": {"In 5p": 62, "Ca 3d": 13, "Br 4p": 2, "the rest": 22}}, "structure": {"cell": {"a": 4.223, "b": 13.864, "c": 10.828}, "sites": [["Ca", "4a", 0, 0, 0], ["In", "4c", 0, 0.2601, 0.25], ["Br", "4c", 0, 0.9328, 0.25], ["Br", "8f", 0, 0.3626, 0.5469]], "relaxed_in": "r²SCAN+rVV10", "starting_structure": "a calculated one from the Materials Project"}, "ground_state": {"method": "r²SCAN+rVV10", "program": "our DFT code", "energy_above_hull_meV_per_atom": 0, "magnetic_order": "none"}, "notes_on_the_results": {"notes": ["Part of In 5p lies far down, among the s bands, which pull its lower mark down to −14.4 eV, and can pull its centre too, which comes out at −4.47 eV, so neither is given as a value.", "The remaining notes are on the crystal's structure and ground state.", "An estimate puts this formula's other structure higher. It rests on a stored DFT result in our DFT code's r²SCAN, shifted by a fit to the scale of our DFT code's r²SCAN+rVV10. Only the shift depends on a structure that a learned potential relaxed."]}, "run_times": {"this_property": ["Our DFT code, r²SCAN+rVV10 single point with density of states, 2 runs (10 atoms, 108 k-points, 980-point k-mesh for the density of states): 19 to 23 s each on 16 vCPUs (AMD EPYC).", "Of these, the runs added for the analysis of the shells (methods run: r²SCAN+rVV10) used 5.1 vCPU-minutes.", "Of these, the runs added for the analysis of the band edges (methods run: r²SCAN+rVV10) used 6.1 vCPU-minutes.", "A calculation may also rest on runs that weren't added for it."]}}